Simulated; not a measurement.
{"formula": "TiB2", "space_group": "P6/mmm", "property": "the elastic constants, and the bulk, shear and Young's moduli", "method": {"name": "small strains, starting from the crystal as relaxed in BLYP", "program": "our DFT code", "run_in": "BLYP", "as_run": ["Our DFT code strained the relaxed crystal, in BLYP."], "in_general": "The cell is strained slightly along each independent direction, its atoms are relaxed, and the elastic constants are read from the stresses, in the ground state's own method and magnetic order. The moduli are Hill's means for a dense polycrystal at 0 K. They say how a perfect crystal gives at first, and nothing of when it yields or breaks. Our DFT code, VASP or ABINIT gives the forces and stresses, and our own scripts fit the constants to them. Outside our DFT code they also relax the atoms, and they correct VASP's stress for its cutoff."}, "notes": ["Our DFT code strained the relaxed crystal, in BLYP."], "structure": {"cell": {"a": 3.043, "c": 3.29}, "sites": [["Ti", "1a", 0, 0, 0], ["B", "2d", "1/3", "2/3", 0.5]], "relaxed_in": "BLYP", "starting_structure": "a measured one from the Crystallography Open Database"}, "values": {"bulk_modulus_in_GPa": 235, "shear_modulus_in_GPa": 231, "Young's_modulus_in_GPa": 522}, "notes_on_the_results": {"notes": ["Elastic constants in GPa (atoms relaxed under strains of about 2%, x along a and y in the plane of a and b): C₁₁ = 604, C₁₂ = 68.8, C₁₃ = 94.3, C₃₃ = 414, C₄₄ = 222.", "A polycrystal, by Hill's mean: bulk modulus 235 GPa, shear modulus 231 GPa, Young's modulus 522 GPa, Poisson's ratio 0.13."]}, "run_times": {"this_calculation": ["Our DFT code, BLYP relaxation in a fixed cell for the elastic constants, 2 runs (3 atoms, 12,672 k-points, 1 step): 3 s each on 4 vCPUs (AMD EPYC).", "Our DFT code, BLYP relaxation in a fixed cell for the elastic constants, 2 runs (3 atoms, 12,672 k-points, 3 steps): 8 to 9 s each on 16 vCPUs (AMD EPYC).", "Together these used 4.9 vCPU-minutes."]}}